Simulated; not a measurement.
{"formula": "C16H22F4I2N2", "space_group": "P-1", "property": "relaxed structure and formation energy", "method": {"name": "r²SCAN+rVV10", "program": "dft", "known_error": "On molecular and organic crystals with hydrogen in our tests, none with a Hubbard U, it put 14 formation energies 0.1 eV per atom below their measured enthalpies, and made volumes 5% too small, on average. Its competing phases and elements may have used any of our builds. Put on one zero, their energies agreed within 0.13 meV per atom in nine of ten, but about one magnetic run in fifty ended in another state."}, "notes": ["The values with spin–orbit coupling rest on a further run, with no atom moved. All the others leave it out.", "The hull is built from a list of measured and predicted phases of these elements, in the same method. Most of those were relaxed by a learned potential and then loosely by DFT, which in a few left the potential's cell as it was.", "The formation energy leaves out zero-point energy, which matters with so much hydrogen, and in our tests those of compounds rich in N–H bonds lay 0.06 to 0.19 eV per atom below their measured enthalpies.", "The cohesive energy is relative to free atoms, and not to free molecules.", "An organic compound can lie far above the hull and still keep, since its bonds change only over high barriers.", "The groups are judged by their atoms' distances, and leave out bonds to metals.", "A label such as C1 counts that element's sites, in the structure's order.", "The formation energy is relative to graphite, H₂ molecules, N₂ molecules, solid I₂ and F₂ molecules.", "Our list of phases has no other structure of this formula, so none was compared.", "In a crystal of molecules, the gap in r²SCAN+rVV10 was typically 35 to 45% narrower than by G₀W₀ in our tests."], "structure": {"cell": {"a": 5.17, "b": 5.942, "c": 15.034, "alpha": 99.5, "beta": 96.06, "gamma": 100.29}, "sites": [["C", "2i", 0.0222, 0.0026, 0.354], ["C", "2i", 0.1307, 0.2072, 0.4325], ["C", "2i", 0.2363, 0.96, 0.295], ["C", "2i", 0.2485, 0.4223, 0.3958], ["C", "2i", 0.3173, 0.5816, 0.9426], ["C", "2i", 0.4037, 0.694, 0.0318], ["C", "2i", 0.4179, 0.3863, 0.912], ["C", "2i", 0.4538, 0.3683, 0.3342], ["H", "2i", 0.0244, 0.7558, 0.5263], ["H", "2i", 0.0526, 0.1556, 0.6209], ["H", "2i", 0.0899, 0.4795, 0.3566], ["H", "2i", 0.1444, 0.959, 0.6882], ["H", "2i", 0.1595, 0.8186, 0.237], ["H", "2i", 0.2854, 0.1605, 0.4779], ["H", "2i", 0.3404, 0.5669, 0.4515], ["H", "2i", 0.3989, 0.9086, 0.3359], ["H", "2i", 0.3756, 0.6709, 0.6246], ["H", "2i", 0.4698, 0.1401, 0.2178], ["H", "2i", 0.4718, 0.4823, 0.6961], ["N", "2i", 0.3353, 0.1711, 0.2607], ["I", "2i", 0.0426, 0.7021, 0.8561], ["F", "2i", 0.3108, 0.8816, 0.0667], ["F", "2i", 0.3505, 0.2732, 0.8252]], "relaxed_in": "r²SCAN+rVV10", "before_relaxation": {"source": "a measured one from the Crystallography Open Database", "space_group": "P-1", "cell": {"a": 5.289, "b": 6.064, "c": 15.311, "alpha": 99.38, "beta": 95.93, "gamma": 99.45}, "sites": [["C", "2i", 0.0332, 0.0115, 0.3528], ["C", "2i", 0.1353, 0.2117, 0.4292], ["C", "2i", 0.241, 0.9713, 0.2938], ["C", "2i", 0.2437, 0.4218, 0.3927], ["C", "2i", 0.319, 0.5785, 0.9434], ["C", "2i", 0.4053, 0.6911, 0.0303], ["C", "2i", 0.4183, 0.3853, 0.9143], ["C", "2i", 0.4446, 0.3702, 0.3313], ["H", "2i", 0.0035, 0.7566, 0.5367], ["H", "2i", 0.0218, 0.1242, 0.6231], ["H", "2i", 0.104, 0.4723, 0.3598], ["H", "2i", 0.1156, 0.9577, 0.6826], ["H", "2i", 0.1719, 0.8467, 0.2444], ["H", "2i", 0.27, 0.1735, 0.4689], ["H", "2i", 0.3227, 0.5436, 0.442], ["H", "2i", 0.3853, 0.9303, 0.328], ["H", "2i", 0.4078, 0.6665, 0.6347], ["H", "2i", 0.4674, 0.1371, 0.225], ["H", "2i", 0.4957, 0.4969, 0.6939], ["N", "2i", 0.3298, 0.1778, 0.2592], ["I", "2i", 0.049, 0.6938, 0.8589], ["F", "2i", 0.3154, 0.8784, 0.0635], ["F", "2i", 0.3475, 0.2703, 0.8302]]}}, "values": {"formation_energy_eV_per_atom": -0.258, "energy_above_hull_meV_per_atom": 241, "cohesive_energy_eV_per_atom": 4.41, "band_gap_eV": 3.85, "gap_is_direct": false, "least_direct_gap_eV": 3.89, "density_g_per_cm3": 2.14, "volume_Å3_per_atom": 9.65, "magnetic_order": "none", "formation_energy_with_spin_orbit_eV_per_atom": -0.257, "band_gap_with_spin_orbit_eV": 3.83, "least_direct_gap_with_spin_orbit_eV": 3.87, "covalent_groups_of_non_metals_per_formula_unit": {"C5H11N": 2, "C6F4I2": 1}, "dimensions_of_bonding": 0, "is_polar": false, "nearest_neighbours_Å": {"H–N": 1.02, "C–H": 1.09, "C–F": 1.34, "C–C": 1.38, "C–I": 2.12}, "neighbours": {"C1, C2 and C4": "2 H at 1.09 to 1.10 Å (107° apart) and 2 C at 1.52 to 1.53 Å (C–C–C 110 to 111°)", "C3 and C8": "2 H at 1.09 to 1.11 Å (108° apart), 1 N at 1.46 Å and 1 C at 1.52 Å (N–C–C 110°)", "C5": "2 C at 1.38 and 1.39 Å (117° apart) and 1 I at 2.12 Å", "C6 and C7": "1 F at 1.34 Å and 2 C at 1.38 to 1.39 Å", "H1, H2, H3, H4, H5, H6, H7, H8, H9 and H11": "1 C at 1.09 to 1.11 Å", "H10": "1 N at 1.02 Å, facing 1 F at 2.49 Å (N–H···F 119°)", "N": "1 H at 1.02 Å and 2 C at 1.46 Å (C–N–C 112°)", "I": "1 C at 2.12 Å", "F1 and F2": "1 C at 1.34 Å"}, "lowest_mixture_of_other_formulas": [{"formula": "CH4", "space_group": "I-43m", "share_of_atoms": 0.299, "formation_energy_eV_per_atom": -0.258, "structure_is_from": "the Materials Project"}, {"formula": "C", "share_of_atoms": 0.288}, {"formula": "NH4(HF)3F", "space_group": "R3c", "share_of_atoms": 0.261, "formation_energy_eV_per_atom": -1.365, "structure_is_from": "the Materials Project"}, {"formula": "NH4I3", "space_group": "Pnma", "share_of_atoms": 0.087, "formation_energy_eV_per_atom": -0.387, "structure_is_from": "the Materials Project"}, {"formula": "NH4I", "space_group": "P4/nmm", "share_of_atoms": 0.065, "formation_energy_eV_per_atom": -0.499, "structure_is_from": "the Materials Project"}], "energy_above_that_mixture_meV_per_atom": 241}, "measured": ["Measured at an unlisted temperature: a = 5.289 Å, b = 6.064 Å, c = 15.311 Å, α = 99.38°, β = 95.93° and γ = 99.45° (Journal of the American Chemical Society, 2008; COD 4107901). The relaxed volume is 6.3% smaller. In the measured cell, the relaxed fractional coordinates put every atom but H within 0.09 Å of its measured place, and every H within 0.24 Å. A measured place of H is often rough, above all where it was found with X-rays, which hardly see H and put it too near the atom that it is bonded to.", "Measured: volume 10.30 Å³/atom (293 K, diffraction)."], "notes_on_the_results": {"notes": ["DFT reaches this structure both by itself and after a learned potential has taken the relaxation's first steps. No distortion of lower symmetry was looked for, except any that an order of spins or orbitals brings, so the crystal may be unstable against one.", "Its volume ends 6% smaller than in the measured structure from which it began. The calculation leaves out thermal and zero-point expansion.", "The strongest bonds, judged by their lengths, form separate C₅H₁₁N and C₆I₂F₄ groups, and the shortest contact between those is H–H at 2.32 Å. That joins two of one kind of part, and not parts of different kinds. Between atoms other than H it is N–I at 2.78 Å.", "No moments survive from a start with parallel spins.", "The band gap is indirect, from the zone-boundary point k = (0.5, 0, −0.5) to Γ. The least direct gap lies at Γ. Here k is in the reciprocal axes of the conventional cell."]}, "run_times": {"relaxation_and_ground_state": ["The learned potential PET-MAD, first guess at the structure, which DFT may not use (46 atoms): 33 s on 4 vCPUs (AMD EPYC).", "r²SCAN+rVV10 single point, 3 runs (46 atoms): from 7 s (16 k-points) to 13 s (24 k-points, spin-polarised) on 16 vCPUs (AMD EPYC), summing to 31 s.", "r²SCAN+rVV10 relaxation, 5 runs (46 atoms): from 12 s (24 k-points, 2 steps) to 32 s (24 k-points, 13 steps) on 16 vCPUs (AMD EPYC), summing to 93 s.", "r²SCAN+rVV10 single point with band energies, 2 runs (46 atoms, 24 k-points): 16 s (bands at 29 k-points) and 25 s (bands at 102 k-points) on 16 vCPUs (AMD EPYC).", "r²SCAN+rVV10+SOC single point with band energies (46 atoms, 16 k-points, bands at 12 k-points): 18 s on 16 vCPUs (AMD EPYC).", "Together these used 51 vCPU-minutes."]}}